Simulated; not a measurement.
{"material": "amorphous Sb₂₃Ge₂₁Te₅₆", "family": "selector and phase-change alloys", "design": {"base": "Te", "second": "Ge", "second_percent": 21, "third": "Sb", "third_percent": 23, "fourth": null, "fourth_percent": 0}, "nominal_atomic_percent": {"Ge": 21.0, "Sb": 23.0, "Te": 56.0}, "method": "One cell of this glass, which learned potentials quenched from the melt and DFT then relaxed. One cell's values scatter about the glass's. The melts were cooled under a load, which was chosen to bring six trial glasses near their measured densities. So fast a quench leaves more disorder than a real glass has, and the composition may really crystallise or unmix. VASP then calculated the cells in r²SCAN+rVV10 at one k-point, without spin. A cell counts as relaxed if no force is over 0.15 eV/Å. A learned potential proposes how the ions follow a strain or a field, and directions in which it slides are pinned. That can leave one cell's modulus a fifth too high. The moduli are Voigt's averages, an upper bound. Neighbours are counted within 0.4 Å of the sum of their covalent radii but not across four-membered rings, and their means are over the atoms. The mean bond length averages each kind of bond's median. The formation energy is from the elements' crystals and molecules, whose runs had their own cutoff and k-meshes, with no correction. The electrons' responses are plain r²SCAN's. The spectrum is of independent electrons on a finer mesh, with the empty bands raised by HSE06's shift. Tauc's line is fitted where α is 100,000 to 400,000 per cm. The index is at 1550 nm, from that spectrum alone. The index leaves out the defects' absorption, below the Tauc gap or under 0.25 eV in r²SCAN. A nearly gapless cell's index can be a fifth from the others'.", "check_against_measurements": {"summary": "Against measurements on chalcogenide films and glasses, this method's mean error, and its root-mean-square error in a change, were: density 3% low and 4% (32 cases, and 1 with no value); Young's modulus 14% low and 20% (32 cases); index 7% high and 11% (18 cases); dielectric constant κ 4% high and 24% (8 cases, and 2 with no value); Tauc gap 22% low and 29% (27 cases). Over amorphous materials of all sorts, they were 1% high and 2% for 50 bond lengths, and 1% high and 13% for 53 coordination numbers. Between like materials the Tauc gap did no better than predicting no change. There were too few cases to judge dielectric constant κ. No formation energy or thermal conductivity was compared.", "properties": {"density": {"bar": "met", "least_change_taken_as_resolved": "10%"}, "Young's modulus": {"bar": "missed, with an error in a change of 20%, against a bar of 13% and 44% for predicting no change", "least_change_taken_as_resolved": "22%"}, "refractive index": {"bar": "missed, with an error in a change of 11%, against a bar of 3.5% and 22% for predicting no change", "least_change_taken_as_resolved": "13%"}, "mean bond length": {"bar": "missed, with an error in a change of 2.7% among films, against a bar of 2% and 22% for predicting no change", "least_change_taken_as_resolved": "4%"}, "mean coordination number": {"bar": "missed, with an error in a change of 13% (15% among films), against a bar of 10% and 69% for predicting no change", "least_change_taken_as_resolved": "17%"}}, "failed": {"Tauc gap, between like materials": "an error in a change of 29%, against a bar of 9% and 24% for predicting no change"}}, "atoms_in_the_cell": {"Ge": 22, "Sb": 24, "Te": 58}, "density_g_per_cm3": 5.768, "youngs_modulus_gpa": 21.422, "mean_coordination": 2.769, "mean_bond_length_angstrom": 2.821, "formation_energy_ev_per_atom": 0.036, "refractive_index": 4.975, "tauc_gap_ev": 0.483, "bulk_modulus_gpa": 19.869, "shear_modulus_gpa": 8.112, "hse06_gap_between_levels_at_gamma_ev": 0.322, "failures": ["It gave no response to a field. Its gap in r²SCAN is under 0.25 eV, which is too narrow for a finite field."], "structure_from_the_learned_potential": {"cubic_cell_side_angstrom": 14.954, "positions_angstrom": {"Ge": [[10.13, 1.79, 9.984], [9.795, 11.896, 3.655], [3.053, 13.975, 4.18], [5.148, 5.998, 13.667], [5.39, 5.22, 9.723], [9.855, 1.596, 3.781], [1.329, 6.361, 5.494], [7.931, 5.003, 4.983], [9.763, 14.501, 13.643], [2.438, 6.457, 11.496], [11.254, 11.67, 11.954], [10.801, 13.045, 9.877], [8.139, 9.54, 7.34], [5.427, 14.609, 4.899], [1.755, 10.298, 12.216], [9.54, 1.752, 12.472], [3.459, 9.354, 13.902], [0.68, 1.467, 2.829], [12.158, 9.29, 14.144], [3.919, 2.883, 3.315], [6.728, 2.95, 6.479], [9.562, 11.794, 1.17]], "Sb": [[12.391, 0.239, 10.019], [4.794, 13.982, 11.784], [12.398, 14.442, 2.17], [8.147, 13.519, 7.217], [3.563, 1.472, 9.492], [2.16, 13.105, 14.893], [11.97, 3.273, 6.513], [1.26, 0.352, 8.176], [4.468, 7.036, 2.94], [8.8, 8.384, 13.116], [7.017, 11.593, 10.692], [9.174, 5.795, 9.139], [12.016, 9.32, 10.238], [12.621, 9.187, 3.251], [7.828, 6.064, 1.18], [4.201, 11.132, 3.173], [14.499, 12.684, 5.602], [0.608, 13.573, 10.465], [4.331, 8.775, 8.397], [1.566, 3.474, 14.645], [0.301, 9.373, 8.246], [14.805, 4.932, 9.158], [13.122, 2.714, 12.643], [13.298, 5.651, 1.434]], "Te": [[9.329, 1.811, 6.481], [12.941, 7.763, 7.9], [6.225, 0.078, 13.995], [2.429, 6.865, 14.185], [2.337, 0.18, 12.616], [7.078, 2.439, 12.846], [10.848, 3.125, 14.242], [4.074, 4.19, 11.954], [5.7, 0.368, 7.456], [7.496, 3.537, 9.286], [12.502, 2.434, 3.725], [4.655, 12.075, 13.846], [5.403, 4.551, 1.024], [0.041, 11.746, 13.525], [12.281, 13.898, 13.141], [3.767, 9.044, 4.975], [11.466, 7.359, 12.235], [2.325, 12.748, 6.496], [0.904, 4.714, 2.19], [6.167, 11.447, 7.854], [7.961, 5.713, 12.838], [8.326, 14.136, 10.132], [0.228, 13.653, 2.807], [0.804, 2.488, 10.315], [10.529, 11.86, 7.568], [2.344, 1.511, 5.086], [10.067, 8.521, 0.78], [3.865, 5.252, 5.021], [9.313, 14.624, 1.251], [14.888, 9.979, 4.865], [2.977, 1.255, 1.268], [9.493, 4.3, 2.937], [6.665, 10.526, 1.873], [0.088, 4.052, 6.512], [14.951, 8.659, 11.045], [7.186, 7.332, 3.761], [2.724, 11.666, 10.171], [4.641, 8.236, 11.196], [9.94, 6.085, 6.42], [11.36, 13.719, 4.72], [11.545, 4.087, 9.728], [3.903, 3.763, 7.933], [8.846, 9.433, 10.002], [6.51, 7.238, 7.528], [10.191, 9.59, 4.777], [8.855, 11.991, 13.159], [12.247, 11.726, 1.265], [2.255, 10.307, 1.317], [6.102, 8.527, 14.903], [13.812, 11.959, 8.636], [2.089, 6.813, 8.144], [14.211, 8.207, 0.577], [6.365, 1.74, 3.652], [14.467, 5.118, 13.085], [12.89, 6.486, 4.126], [7.232, 12.545, 4.481], [14.649, 1.335, 14.614], [12.984, 0.69, 7.25]]}}, "structure_relaxed_by_dft": {"cubic_cell_side_angstrom": 15.083, "positions_angstrom": {"Ge": [[10.237, 1.82, 10.155], [9.822, 11.981, 3.671], [2.98, 14.025, 4.138], [5.389, 6.237, 13.65], [5.449, 5.362, 9.712], [10.037, 1.237, 3.987], [0.984, 6.275, 5.238], [7.912, 4.824, 4.986], [9.839, 14.539, 13.772], [2.53, 6.537, 11.485], [11.533, 11.823, 12.076], [10.991, 13.268, 10.032], [8.101, 9.705, 7.37], [5.38, 14.573, 5.003], [1.857, 10.39, 12.254], [9.617, 1.722, 12.683], [3.545, 9.537, 14.14], [0.675, 1.481, 2.734], [12.3, 9.448, 14.306], [3.992, 2.642, 3.538], [6.598, 2.792, 6.819], [9.474, 11.764, 1.172]], "Sb": [[12.578, 0.378, 10.199], [4.828, 14.09, 11.832], [12.418, 14.505, 1.935], [8.563, 14.011, 7.23], [3.878, 1.489, 9.586], [2.271, 13.224, 15.063], [12.144, 3.202, 6.632], [1.338, 0.653, 8.494], [4.53, 6.873, 2.563], [8.932, 8.435, 13.282], [7.128, 11.748, 10.728], [9.235, 5.796, 9.165], [12.034, 9.53, 10.265], [12.659, 9.243, 3.38], [8.11, 5.979, 1.264], [4.119, 11.059, 3.462], [14.673, 12.725, 5.689], [0.66, 13.813, 10.625], [4.411, 8.945, 8.389], [1.483, 3.873, 14.691], [0.311, 9.452, 8.235], [14.934, 5.13, 9.018], [13.242, 2.733, 12.834], [13.282, 5.801, 1.508]], "Te": [[9.433, 1.771, 6.658], [12.997, 7.952, 7.921], [6.25, 0.034, 14.11], [2.473, 7.039, 14.158], [2.385, 0.205, 12.707], [7.242, 2.501, 13.439], [11.042, 2.838, 14.585], [4.259, 4.383, 12.022], [5.707, 0.141, 7.652], [7.515, 3.543, 9.482], [12.585, 2.312, 3.898], [4.757, 12.165, 13.905], [5.555, 4.649, 0.825], [0.172, 11.828, 13.709], [12.415, 14.074, 13.369], [3.596, 8.741, 4.902], [11.569, 7.548, 12.263], [2.305, 12.908, 6.503], [0.771, 4.865, 2.192], [5.953, 11.393, 8.026], [8.069, 5.815, 12.861], [8.469, 14.302, 10.192], [0.215, 13.813, 2.61], [0.879, 2.799, 10.415], [10.64, 12.118, 7.681], [2.334, 1.405, 5.159], [10.248, 8.461, 0.795], [3.822, 5.041, 4.626], [9.283, 14.553, 1.256], [15.039, 10.037, 4.817], [3.085, 1.622, 1.307], [9.578, 4.198, 2.907], [6.603, 10.842, 2.121], [0.007, 3.945, 6.449], [15.054, 8.841, 11.075], [7.151, 7.219, 3.705], [2.76, 11.906, 10.24], [4.611, 8.412, 11.199], [9.901, 6.027, 6.428], [11.468, 13.895, 4.567], [11.593, 4.143, 9.841], [3.999, 3.756, 7.961], [8.845, 9.49, 10.058], [6.579, 7.37, 7.483], [10.275, 9.774, 4.986], [9.073, 12.021, 13.164], [12.22, 11.728, 1.339], [2.293, 10.513, 1.366], [6.116, 8.778, 0.088], [14.033, 12.102, 8.555], [1.961, 6.784, 7.89], [14.31, 8.319, 0.708], [6.406, 1.621, 3.802], [14.35, 5.266, 13.355], [13.082, 6.542, 4.316], [7.298, 12.616, 4.74], [14.965, 1.462, 14.73], [13.121, 0.646, 7.421]]}}, "run_times": ["melt and quench on a learned NEP in LAMMPS, and an anneal on PET-MAD-S 1.6, 6 runs (96 to 104 atoms): 800 to 1,661 s each on 4 vCPUs (AMD EPYC, Intel Xeon).", "r²SCAN+rVV10 relaxation in VASP, 6 runs (96 to 104 atoms): 1,002 to 4,196 s each on 16 vCPUs (AMD EPYC, Intel Xeon).", "r²SCAN response to a field in VASP, 3 runs (96 to 104 atoms): 1,903 to 9,895 s each on 16 vCPUs (AMD EPYC, Intel Xeon).", "r²SCAN+rVV10 elastic constants in VASP, 6 runs (96 to 104 atoms): 713 to 1,916 s each on 16 vCPUs (AMD EPYC, Intel Xeon).", "HSE06 levels in VASP, 4 runs (96 to 104 atoms): 181 to 366 s each on 16 vCPUs (AMD EPYC, Intel Xeon).", "r²SCAN optical spectrum in VASP, 4 runs (96 to 104 atoms): 342 to 921 s each on 16 vCPUs (AMD EPYC, Intel Xeon).", "r²SCAN response to a field in VASP, with no result: 104 s on 16 vCPUs (AMD EPYC).", "r²SCAN+rVV10 force constants in VASP, 2 runs (96 to 104 atoms): 641 to 793 s each on 16 vCPUs (AMD EPYC)."]}